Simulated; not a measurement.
{"formula": "MnFeSb", "space_group": "F-43m", "property": "Bader charges", "method": {"name": "r²SCAN, with Bader's analysis of the density", "program": "our DFT code", "known_error": "In our tests on over 100 crystals, our DFT code's and VASP's mean charges of an element differed by 0.01 e in the median, and by about 0.3 e at most, in perchlorates, where our DFT code's match a calculation with all the electrons."}, "notes": ["A Bader charge is not an oxidation state: in a salt it's usually smaller, and in an alloy it also counts how the atoms share the space.", "Our own script averages the atoms' charges, and gives any maximum of the density on a bond between two like atoms of a non-metal or metalloid to those atoms.", "The values leave out spin–orbit coupling.", "The remaining notes are on the crystal's structure and ground state.", "r²SCAN puts the magnetic metals Cr, Fe and Co too low in energy beside many of their compounds, so one that has been made can seem unstable, most of all where that element is among its competing phases.", "r²SCAN can give a metal moments that are too large, or that the real one lacks, and can choose the wrong order.", "r²SCAN's large moments on Mn made several metals' volumes over 5% too large in our tests."], "caution": "Some of these results are doubtful; see the notes after them.", "values": {"mean_charges_e": null}, "structure": {"cell": {"a": 6.012}, "sites": [["Mn", "4a", 0, 0, 0], ["Fe", "4c", 0.25, 0.25, 0.25], ["Sb", "4b", 0.5, 0.5, 0.5]], "relaxed_in": "r²SCAN", "starting_structure": "a calculated one from the Open Quantum Materials Database"}, "ground_state": {"method": "r²SCAN", "program": "our DFT code", "energy_above_hull_meV_per_atom": 169, "magnetic_order": "ferrimagnetic"}, "notes_on_the_results": {"notes": ["A run for this analysis departs from the ground state's: the energy differs by over 25 meV per atom. So one of the two isn't converged, or they are in different states. For that reason its figures, which follow, don't count as the crystal's values.", "Bader charges, in e, as each element's mean: Mn +0.69, Fe −0.22 and Sb −0.47.", "The atoms' regions have mean volumes, in Å³, of: Mn 13.7, Fe 14.6 and Sb 26.0.", "The remaining notes are on the crystal's structure and ground state.", "Another structure of this formula, one built by analogy in space group P4/nmm, lies 54 meV per atom below the crystal."]}, "run_times": {"this_property": ["Our DFT code, r²SCAN single point with Bader charges (3 atoms, 16×16×16 k-mesh, spin-polarised): 71 s on 4 vCPUs (Intel Xeon)."]}}